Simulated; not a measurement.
{"formula": "Sr2Ag3Au", "space_group": "Cm", "property": "plasma frequency and Fermi velocity", "method": {"name": "r²SCAN", "program": "The DFT code and BoltzTraP2 26.3.1", "known_error": "In our tests on 28 metals, its plasma frequencies missed the measured ones by 13% in the median and were mostly too high, most of all in the magnets Fe and FeSn, at 1.7 and 2.6 times the measured."}, "notes": ["BoltzTraP2 interpolated the bands from 1020 irreducible k-points. The sums over the Fermi surface are at 300 K, without spin–orbit coupling. The plasma frequency is Drude's, unscreened. All electrons are taken to have one mean free path λ, which isn't calculated. Correlations that make electrons heavier are left out."], "values": {"plasma_frequency_eV": 4.39, "rms_fermi_velocity_1e5_m_per_s": 7.55, "resistivity_times_mean_free_path_1e-16_ohm_m2": 20.0, "lowest_plasma_frequency_eV": 3.91, "highest_plasma_frequency_eV": 4.87, "resistivity_times_mean_free_path_along_best_axis_1e-16_ohm_m2": 16.4, "resistivity_times_mean_free_path_along_worst_axis_1e-16_ohm_m2": 25.3}, "structure": {"cell": {"a": 11.188, "b": 4.787, "c": 7.644, "beta": 132.35}, "sites": [["Sr", "2a", 0, 0, 0], ["Sr", "2a", 0.0864, 0, 0.5898], ["Ag", "2a", 0.3768, 0, 0.5755], ["Ag", "2a", 0.3813, 0, 0.1884], ["Ag", "2a", 0.7052, 0, 0.3989], ["Au", "2a", 0.7047, 0, 0.9979]], "relaxed_in": "r²SCAN", "starting_structure": "a calculated one from the Alexandria database"}, "ground_state": {"method": "r²SCAN", "program": "dft", "energy_above_hull_meV_per_atom": 1, "magnetic_order": "none"}, "notes_on_the_results": {"notes": ["The plasma frequency is 4.87 eV along b, 4.34 at 18° from the normal to the bc plane and 3.91 at 18° from c, with a root mean square of 4.39. On their own k-mesh, these sums have 0.33 states per eV and atom at the Fermi level.", "The resistivity times λ is 16.4 × 10⁻¹⁶ Ω m² along b, 20.2 at 16° from the normal to the bc plane and 25.3 at 16° from c, with a harmonic mean of 20.0."]}, "run_times": {"this_property": ["r²SCAN single point with band energies (6 atoms, 320 k-points, bands at 143 k-points): 48 s on 4 vCPUs (AMD EPYC).", "r²SCAN single point with band energies, 4 runs (6 atoms, 320 k-points): from 14 s (bands at 384 k-points) to 28 s (bands at 320 k-points) on 16 vCPUs, summing to 95 s.", "BoltzTraP2, band interpolation and Boltzmann transport, 3 runs (6 atoms, 4 bands): from 8 s (143 irreducible k-points) to 9 s (1,020 irreducible k-points) on 4 vCPUs (AMD EPYC), summing to 26 s.", "Together these used 30 vCPU-minutes."]}}